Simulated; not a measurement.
{"material": "amorphous SiO₂/largely crystalline HfO₂ with an oxide layer of 50% B and 50% Y", "family": "dipole layers between amorphous silica and largely crystalline hafnia", "design": {"dopant": "B", "codopant": "Y", "share": 50}, "added_cations_1e14_per_cm2": {"B": 3.63, "Y": 3.63}, "method": "Learned potentials made this structure. NEP89 quenched the two films, and PET-MAD relaxed them, and then, with every mass set to 25 u, melted the middle of the stack at 5000 K, held it at 3200 K for 4.5 ps, cooled it to 1400 K in 9 ps and then to 100 K, and relaxed it. r²SCAN at 500 eV (PAW, Γ point, dipole correction) then relaxed it for up to 12 steps, towards 0.12 eV/Å. Atoms tagged 0 stayed where the potentials put them, and those tagged 2 moved as one body. The undoped stacks' and crystalline oxides' values were calculated beforehand in the DFT code, with the same PAW files. A threshold shift is the vacuum step of a blank, which is the same stack with a layer of HfO₂, less this stack's.", "check_against_measurements": "This method missed its check: for six elements, differences between mean shifts were 0.32 V off, where 0.25 was allowed and predicting no change gives 0.44. That supports a large change's direction, and not its size. The other quantities are unchecked. No measured shift was compared for B. Measured with Y alone, in other stacks: −0.14 V for 0.1 nm of its oxide, and −0.22 V for 0.7 nm (Zheng et al., IEEE Transactions on Electron Devices, 2022).", "limits": "There is no silicon channel, gate metal or fixed charge, and the layer was put at the interface by hand. The potentials have no explicit long-range electrostatics. PET-MAD's energies favour large dipoles more than r²SCAN's do, so it probably exaggerates differences between layers. The slab's free faces can set its gap. The melt's height is fixed by an assumed volume for each oxide, which the added thickness mostly repeats.", "note": "This is one small glass. Its step scatters from glass to glass by 0.6 to 1.2 V, depending on the layer, so only the mean of many is a prediction. A state's shares are as the DFT code divides it among the atoms, and another division would give other shares.", "zero_of_the_shifts": "The blank only adds HfO₂ to HfO₂, which should shift nothing, yet its vacuum step lies 0.26 ± 0.05 V from that of the stack with no layer, for an unknown cause. So the zero of these shifts is unsure by about that much, and those from the blank were mostly more negative than the measured ones. This layer's mean shift is negative from the blank and positive from the stack with no layer, so the calculation doesn't show which way it moves a threshold.", "threshold_shift_of_all_cells_V": {"mean": -0.194, "standard_error": 0.08, "cells": 128, "mean_from_the_stack_with_no_layer": 0.071}, "r2SCAN": {"vacuum_step_hafnia_less_silica_eV": -1.059, "slab_gap_eV": 4.205, "highest_filled_state_shares": {"O": 0.94, "Si": 0.0, "Hf": 0.03, "Y": 0.01, "B": 0.02}, "lowest_empty_state_shares": {"O": 0.41, "Si": 0.0, "Hf": 0.57, "Y": 0.02, "B": 0.0}, "threshold_shift_V": -0.567, "largest_force_left_eV_per_angstrom": 0.091, "dopants": {"B": {"effective_coordination_number": 2.96, "oxygen_bond_angstrom": 1.371, "share_of_its_oxygens_on_Si": 0.09, "share_of_its_oxygens_on_Hf": 0.73}, "Y": {"effective_coordination_number": 4.48, "oxygen_bond_angstrom": 2.213, "share_of_its_oxygens_on_Si": 0.37, "share_of_its_oxygens_on_Hf": 0.63}}, "Si_O_Si_bridges": 44, "oxygens_on_one_Si": 8, "O_O_bonds": 0}, "structure_from_the_learned_potentials": {"cell_angstrom": [10.5, 10.5, 29.0], "elements": "O Si O O O O O O O O O O O Si Si Si O O Si Si O O O O Si Si O Si Si O Si O Si O O O O Si O Si Si O O O Si O O O O O Si O O O O O O O Si O Si O Si O O Si Si Si Si O O O O Hf O O O Hf O O O Hf O O Hf O O Hf Hf O O Hf O O O O Hf O O O O Hf Hf O Hf O Hf Hf O Hf O O O Hf O O Hf O O Hf O O O Hf Hf O Hf O O O O Hf Hf O O Hf O O O O O Hf O O O Y Y B Y O O O O B O O O O O B O Y B O", "tags": "10011000111011110011001000001110011011000111110101101001111000011100110012112122211122112221111112212122222121121222112122112111221221122111222111111111111111111111", "positions_angstrom": [[6.039, 0.583, 12.852], [8.002, 7.991, 6.158], [7.133, 3.147, 7.529], [7.739, 6.765, 9.632], [0.874, 4.753, 10.091], [8.863, 3.274, 5.621], [6.727, 7.056, 5.771], [1.797, 2.548, 8.608], [10.028, 6.548, 11.474], [1.387, 5.125, 16.908], [2.55, 6.225, 11.351], [3.029, 1.208, 6.694], [5.386, 8.463, 13.38], [4.957, 9.899, 12.714], [8.55, 2.715, 10.748], [3.138, 5.658, 12.803], [7.755, 9.486, 5.496], [6.931, 1.698, 5.272], [4.916, 4.298, 11.235], [4.652, 7.55, 14.516], [6.109, 5.636, 7.904], [7.339, 0.576, 7.632], [10.07, 2.104, 10.559], [2.779, 5.827, 8.509], [5.842, 5.8, 6.317], [6.678, 1.872, 8.399], [9.803, 2.257, 8.077], [6.895, 0.259, 6.074], [4.228, 9.018, 9.745], [2.412, 4.398, 13.438], [10.15, 4.942, 11.189], [10.271, 7.116, 8.289], [10.006, 3.238, 6.758], [0.71, 8.995, 11.842], [5.484, 2.874, 11.705], [5.298, 10.439, 6.076], [5.94, 5.129, 10.334], [6.489, 2.134, 12.752], [10.113, 4.796, 7.204], [2.876, 5.554, 6.91], [8.895, 7.682, 8.947], [7.374, 2.06, 9.824], [8.029, 2.281, 12.222], [4.882, 9.73, 11.077], [9.833, 8.141, 11.546], [1.815, 0.834, 11.871], [8.03, 8.326, 7.742], [3.52, 4.081, 10.396], [1.516, 6.285, 6.325], [7.606, 9.493, 14.459], [1.56, 10.128, 10.847], [4.183, 9.732, 8.241], [3.663, 10.234, 13.71], [0.881, 2.665, 6.109], [4.234, 6.1, 6.186], [9.319, 8.701, 10.124], [4.677, 5.245, 12.522], [2.666, 9.071, 10.232], [2.421, 5.246, 10.018], [3.01, 3.944, 6.716], [10.464, 6.344, 6.865], [6.355, 4.455, 5.502], [4.367, 0.51, 7.279], [8.777, 4.314, 10.52], [0.849, 0.237, 9.478], [6.187, 6.37, 9.347], [2.219, 2.569, 7.028], [7.271, 3.165, 5.916], [0.42, 1.789, 9.189], [5.088, 7.609, 9.535], [9.401, 7.14, 5.859], [5.075, 1.674, 8.182], [9.371, 3.392, 17.706], [9.246, 10.122, 23.3], [0.541, 7.342, 20.016], [9.188, 7.052, 18.435], [5.746, 8.659, 21.907], [8.968, 3.804, 19.565], [2.246, 0.882, 21.72], [2.246, 3.407, 21.908], [7.496, 0.916, 23.676], [0.73, 3.227, 17.052], [5.932, 10.398, 15.83], [0.533, 1.2, 17.829], [7.495, 7.54, 22.197], [3.994, 6.166, 23.668], [7.222, 8.422, 16.513], [10.113, 0.383, 16.182], [2.246, 10.124, 23.302], [3.997, 8.974, 23.728], [9.244, 0.876, 21.717], [4.102, 8.256, 18.118], [3.182, 10.149, 17.972], [5.634, 6.834, 17.884], [0.784, 10.156, 19.922], [7.743, 2.147, 20.09], [9.64, 0.557, 19.543], [3.996, 0.916, 23.672], [2.246, 8.657, 21.909], [7.317, 4.798, 19.129], [5.746, 6.133, 21.715], [6.12, 0.612, 19.681], [3.996, 2.291, 22.201], [9.246, 3.402, 21.912], [5.746, 4.875, 23.297], [7.493, 3.726, 23.727], [3.994, 7.542, 22.198], [3.663, 0.055, 15.808], [7.495, 8.974, 23.723], [5.819, 5.936, 19.69], [6.418, 2.76, 14.221], [0.497, 3.723, 23.727], [8.814, 8.463, 12.754], [5.747, 10.125, 23.3], [9.247, 8.653, 21.909], [0.493, 6.164, 23.677], [7.777, 8.537, 18.499], [4.257, 4.633, 19.236], [9.249, 6.126, 21.716], [2.139, 0.942, 19.278], [2.24, 6.13, 21.718], [3.996, 3.725, 23.726], [10.456, 5.211, 19.387], [4.46, 2.977, 18.078], [0.495, 7.537, 22.202], [3.98, 7.332, 19.948], [6.527, 1.94, 16.013], [2.478, 7.026, 17.692], [0.496, 8.973, 23.728], [7.495, 6.167, 23.668], [8.4, 1.337, 15.95], [2.245, 4.874, 23.3], [7.495, 2.289, 22.202], [6.086, 1.698, 18.07], [0.228, 2.324, 20.075], [0.496, 2.288, 22.201], [5.746, 3.408, 21.906], [4.193, 1.893, 16.245], [4.128, 1.694, 19.84], [7.858, 10.056, 19.866], [5.748, 0.882, 21.72], [9.246, 4.874, 23.3], [0.494, 0.914, 23.672], [0.532, 2.289, 15.327], [10.386, 4.098, 12.511], [2.218, 5.719, 19.508], [1.555, 8.685, 14.193], [6.928, 9.427, 15.638], [1.221, 2.649, 13.167], [5.584, 6.375, 14.997], [3.238, 7.026, 13.758], [9.247, 9.901, 17.781], [1.693, 10.323, 15.586], [8.794, 9.135, 13.942], [2.406, 2.82, 18.21], [7.191, 7.417, 20.107], [4.065, 8.431, 15.828], [1.201, 7.192, 15.65], [5.7, 9.406, 18.72], [1.656, 6.47, 16.668], [5.907, 3.842, 16.781], [6.818, 5.726, 16.498], [10.14, 6.603, 19.304], [9.958, 9.493, 14.574]]}, "structure_after_r2SCAN": {"cell_angstrom": [10.5, 10.5, 29.0], "elements": "O Si O O O O O O O O O O O Si Si Si O O Si Si O O O O Si Si O Si Si O Si O Si O O O O Si O Si Si O O O Si O O O O O Si O O O O O O O Si O Si O Si O O Si Si Si Si O O O O Hf O O O Hf O O O Hf O O Hf O O Hf Hf O O Hf O O O O Hf O O O O Hf Hf O Hf O Hf Hf O Hf O O O Hf O O Hf O O Hf O O O Hf Hf O Hf O O O O Hf Hf O O Hf O O O O O Hf O O O Y Y B Y O O O O B O O O O O B O Y B O", "tags": "10011000111011110011001000001110011011000111110101101001111000011100110012112122211122112221111112212122222121121222112122112111221221122111222111111111111111111111", "positions_angstrom": [[6.262, 0.607, 12.673], [8.002, 7.991, 6.158], [7.133, 3.147, 7.529], [7.754, 6.765, 9.637], [0.956, 4.746, 10.109], [8.863, 3.274, 5.621], [6.727, 7.056, 5.771], [1.797, 2.548, 8.608], [10.075, 6.577, 11.336], [1.674, 5.358, 16.569], [2.688, 6.296, 11.29], [3.029, 1.208, 6.694], [5.663, 8.521, 13.199], [5.174, 9.939, 12.557], [8.623, 2.748, 10.667], [3.268, 5.748, 12.759], [7.755, 9.486, 5.496], [6.931, 1.698, 5.272], [4.958, 4.271, 11.186], [4.933, 7.646, 14.367], [6.109, 5.636, 7.904], [7.339, 0.576, 7.632], [10.14, 2.103, 10.544], [2.779, 5.827, 8.509], [5.842, 5.8, 6.317], [6.678, 1.872, 8.399], [9.803, 2.257, 8.077], [6.895, 0.259, 6.074], [4.295, 9.01, 9.709], [2.431, 4.555, 13.373], [10.181, 4.972, 11.124], [10.271, 7.116, 8.289], [10.006, 3.238, 6.758], [0.786, 8.999, 11.719], [5.512, 2.823, 11.564], [5.298, 10.439, 6.076], [5.981, 5.108, 10.303], [6.574, 2.179, 12.615], [10.113, 4.796, 7.204], [2.876, 5.554, 6.91], [8.895, 7.682, 8.947], [7.438, 2.046, 9.793], [8.114, 2.404, 12.153], [5.03, 9.78, 10.937], [9.902, 8.159, 11.478], [1.894, 0.82, 11.802], [8.03, 8.326, 7.742], [3.545, 4.07, 10.378], [1.516, 6.285, 6.325], [7.887, 9.794, 14.28], [1.628, 10.132, 10.768], [4.183, 9.732, 8.241], [3.892, 10.278, 13.539], [0.881, 2.665, 6.109], [4.234, 6.1, 6.186], [9.304, 8.74, 10.098], [4.76, 5.19, 12.492], [2.754, 9.069, 10.233], [2.482, 5.267, 10.019], [3.01, 3.944, 6.716], [10.464, 6.344, 6.865], [6.355, 4.455, 5.502], [4.367, 0.51, 7.279], [8.863, 4.327, 10.376], [0.883, 0.213, 9.41], [6.212, 6.363, 9.34], [2.219, 2.569, 7.028], [7.271, 3.165, 5.916], [0.44, 1.766, 9.158], [5.107, 7.584, 9.512], [9.401, 7.14, 5.859], [5.075, 1.674, 8.182], [9.737, 3.623, 17.452], [9.637, 10.333, 23.027], [0.95, 7.55, 19.751], [9.588, 7.295, 18.179], [6.137, 8.87, 21.634], [9.347, 4.046, 19.304], [2.637, 1.093, 21.447], [2.638, 3.618, 21.635], [7.888, 1.127, 23.403], [1.091, 3.469, 16.806], [6.199, 10.601, 15.667], [0.89, 1.434, 17.578], [7.886, 7.751, 21.924], [4.385, 6.377, 23.395], [7.534, 8.628, 16.273], [10.431, 0.626, 15.942], [2.638, 10.335, 23.028], [4.388, 9.185, 23.455], [9.635, 1.087, 21.444], [4.462, 8.429, 17.869], [3.51, 10.327, 17.74], [6.006, 7.031, 17.63], [1.117, 10.387, 19.673], [8.151, 2.36, 19.806], [9.975, 0.793, 19.286], [4.387, 1.127, 23.398], [2.637, 8.868, 21.636], [7.703, 5.03, 18.822], [6.138, 6.344, 21.442], [6.476, 0.792, 19.429], [4.387, 2.502, 21.928], [9.637, 3.613, 21.639], [6.137, 5.086, 23.024], [7.884, 3.937, 23.454], [4.386, 7.754, 21.925], [3.949, 0.236, 15.66], [7.886, 9.185, 23.45], [6.197, 6.149, 19.428], [6.432, 2.85, 14.046], [0.888, 3.934, 23.454], [8.996, 8.438, 12.77], [6.138, 10.336, 23.027], [9.639, 8.864, 21.636], [0.884, 6.375, 23.404], [8.143, 8.747, 18.238], [4.647, 4.838, 19.014], [9.64, 6.337, 21.443], [2.464, 1.172, 19.04], [2.631, 6.342, 21.445], [4.388, 3.936, 23.453], [10.848, 5.432, 19.105], [4.791, 3.185, 17.86], [0.887, 7.748, 21.929], [4.362, 7.515, 19.694], [6.835, 2.122, 15.82], [2.842, 7.18, 17.436], [0.888, 9.184, 23.455], [7.886, 6.378, 23.395], [8.709, 1.598, 15.703], [2.637, 5.086, 23.027], [7.886, 2.5, 21.929], [6.417, 1.893, 17.843], [0.61, 2.546, 19.81], [0.888, 2.499, 21.928], [6.137, 3.619, 21.633], [4.435, 2.079, 16.082], [4.479, 1.902, 19.596], [8.211, 10.259, 19.612], [6.14, 1.093, 21.446], [9.637, 5.085, 23.027], [0.885, 1.125, 23.399], [0.811, 2.48, 15.109], [10.364, 4.174, 12.477], [2.605, 5.882, 19.263], [1.842, 8.923, 13.956], [7.2, 9.651, 15.439], [1.325, 2.77, 12.983], [5.874, 6.47, 14.823], [3.493, 7.134, 13.65], [9.568, 10.145, 17.519], [1.984, 10.537, 15.375], [9.05, 9.327, 13.804], [2.729, 3.122, 18.027], [7.575, 7.624, 19.837], [4.419, 8.586, 15.653], [1.462, 7.496, 15.47], [6.041, 9.604, 18.472], [1.964, 6.707, 16.421], [6.249, 4.023, 16.572], [7.203, 5.877, 16.278], [10.544, 6.83, 19.03], [10.236, 9.759, 14.327]]}, "run_times": ["melt and quench of 2 cells with the learned potential PET-MAD, 64 runs (164 atoms): 2,114 to 5,485 s each on 4 vCPUs (AMD EPYC, Intel Xeon).", "r²SCAN relaxation, 128 runs (164 atoms): 118 to 1,173 s each on 16 vCPUs (AMD EPYC, Intel Xeon).", "HSE06 single point, 4 runs (164 atoms): 602 to 1,145 s each on 16 vCPUs (Intel Xeon)."]}